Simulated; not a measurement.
{"formula": "Ti5Al2C2N", "space_group": "R-3m", "property": "optical response and colour of a metal", "method": {"name": "r²SCAN", "program": "dft", "known_error": "In our tests on 21 metals, its reflectance near 633 nm missed the measured one by 4 percentage points in the median, but by 19 to 28 in copper, TiN and AuAl₂, and in an earlier test by 38 in VN."}, "notes": ["The spectrum is that of independent particles, without local fields or spin–orbit coupling. The free electrons' damping isn't calculated, but taken as 0.1 eV. The transitions between bands are smeared by 0.1 eV, and their lifetimes, which would smooth peaks and dips, are left out.", "A reflectance is a flat surface's at normal incidence, and the colour is that of its mirror reflection in daylight. They and ε are means over polarisations. The film is free-standing and has that mean ε, and the sunlight is AM1.5G. The sphere is far smaller than the wavelength, and a value for a range is a mean over photon energy.", "The lowest plasmon is taken as the first energy at which ε₁ rises through zero with an ε₂ under 2, or under 5 if that zero is sharp. The strongest peak of energy loss can lie far higher. Over 8 eV ε₁ often grazes zero, so the plasmon can be many eV wide, and another zero could have counted. Its energy hasn't been tested against measurement."], "structure": {"cell": {"a": 3.043, "c": 48.107}, "sites": [["Ti", "3a", 0, 0, 0], ["Ti", "6c", 0, 0, 0.1901], ["Ti", "6c", 0, 0, 0.2838], ["Al", "6c", 0, 0, 0.0968], ["C", "6c", 0, 0, 0.3602], ["N", "3b", 0, 0, 0.5]], "relaxed_in": "r²SCAN", "starting_structure": "a calculated one, made by putting other elements into a structure from the Materials Project or the Crystallography Open Database and relaxing it with the learned potential PET-OMat"}, "values": {"unscreened_plasma_energy_of_free_electrons_eV": 3.02, "least_unscreened_plasma_energy_over_polarisations_eV": 1.96, "polarisation_of_plasmon_and_onset": "across c", "lowest_plasmon_eV": 16.83, "interband_onset_eV": null, "reflectance_percent": {"450 nm": 50, "550 nm": 50, "633 nm": 48, "650 nm": 48}, "permittivity_at_633_nm": {"ε1": 6.4, "ε2": 18}, "interband_ε2": {"0.5 eV": 49, "0.75 eV": 28, "1 eV": 25, "1.25 eV": 23, "1.5 eV": 21, "2 eV": 18, "3 eV": 15, "5 eV": 12}, "colour_CIELAB": {"L*": 75, "a*": -1, "b*": 0, "C*": 1}, "sunlight_absorbed_by_an_opaque_piece_percent": 48, "daylight_through_a_10_nm_film_percent": 24, "width_of_hyperbolic_range_eV": 0.0, "absorption_of_a_small_sphere_in_water_um2_per_um3": {"400 to 700 nm": 13, "700 to 1350 nm": 5.5}, "mean_interband_ε2_from_800_to_2500_nm": 27}, "ground_state": {"method": "r²SCAN", "program": "dft", "energy_above_hull_meV_per_atom": 7, "magnetic_order": "none"}, "notes_on_the_results": {"notes": ["The free electrons' plasma energy is 3.02 eV (3.4 across c and 2.0 along c). The plasmon is given for light polarised across c, where the crystal conducts best. That polarisation's ε₁ first rises through zero at 1.08 eV, but with an ε₂ of 25 that is too damped to count as a plasmon. The lowest zero that is sharp, or has little loss, is the plasmon at 16.83 eV.", "For light polarised across c, the ε₂ of the transitions between bands is already over 1 at 0.3 eV, the lowest energy that is looked at, so no onset is given. A clear window, in which it stays under 1 just above the plasmon, is looked for only where the plasmon lies under 5 eV.", "At 633 nm, depending on the polarisation, it reflects 46% across c and 51% along c, a contrast of 5 points.", "The absorption of a small sphere of it in water has no strong, clear peak between 0.5 and 5 eV, but rises to 42 μm² per μm³ by 5 eV. The sphere's plasmon needs ε₁ near −3.5 and a small ε₂.", "From 0.66 eV to 1.08 eV, ε₁ is negative for one polarisation and positive for another, and that is the widest of several such stretches. But to count as hyperbolic it has to be larger in size than ε₂ in both, and no such range is 0.05 eV wide. Within that stretch it comes nearest at 0.77 eV, where ε is −9.1 + 32i across c and 7.3 + 24i along c."]}, "run_times": {"this_property": ["r²SCAN single point with independent-particle optics (10 atoms, 512 k-points, 66 empty bands, k·p interpolation between the k-points): 13 min on 4 vCPUs (AMD EPYC)."]}}